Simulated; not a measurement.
{"formula": "Bi2GeTe4", "space_group": "R-3m", "property": "Bader charges", "method": {"name": "r²SCAN+rVV10, with Bader's analysis of the density", "program": "our DFT code", "known_error": "In our tests on over 100 crystals, our DFT code's and VASP's mean charges of an element differed by 0.01 e in the median, and by about 0.3 e at most, in perchlorates, where our DFT code's match a calculation with all the electrons."}, "notes": ["Sites are numbered by element in the order of the structure's list, and are given only where an element's atoms differ by 0.05 e or more.", "A Bader charge is not an oxidation state: in a salt it's usually smaller, and in an alloy it also counts how the atoms share the space.", "Our own script averages the atoms' charges, and gives any maximum of the density on a bond between two like atoms of a non-metal or metalloid to those atoms.", "The values leave out spin–orbit coupling.", "The remaining notes are on the crystal's structure and ground state.", "Without spin–orbit coupling, the gap in r²SCAN+rVV10 of a compound of Pb, Bi or Po can be far wider than the real one, as it is in PbTe and Bi₂Te₃.", "With spin–orbit coupling a gap in r²SCAN+rVV10 is usually too narrow, so it needn't be nearer the real one than the gap without."], "structure": {"cell": {"a": 4.335, "c": 41.924}, "sites": [["Bi", "6c", 0, 0, 0.4225], ["Ge", "3a", 0, 0, 0], ["Te", "6c", 0, 0, 0.1308], ["Te", "6c", 0, 0, 0.294]], "relaxed_in": "r²SCAN+rVV10", "starting_structure": "a calculated one from the Materials Project"}, "values": {"mean_charges_e": {"Bi": 0.75, "Ge": 0.48, "Te": -0.49}, "charges_of_unlike_sites_e": {"Te1": -0.43, "Te2": -0.56}, "mean_basin_volumes_Å3": {"Bi": 27.1, "Ge": 20.4, "Te": 38.2}}, "ground_state": {"method": "r²SCAN+rVV10", "program": "our DFT code", "energy_above_hull_meV_per_atom": 22, "magnetic_order": "none"}, "run_times": {"this_property": ["Our DFT code, r²SCAN+rVV10 single point with Bader charges (7 atoms, 196 k-points): 10 s on 4 vCPUs (AMD EPYC)."]}}